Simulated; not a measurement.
{"formula": "Li2SrNb2O7", "space_group": "I4/mmm", "property": "Bader charges", "method": {"name": "r²SCAN, with Bader's analysis of the density", "program": "our DFT code", "known_error": "In our tests on over 100 crystals, our DFT code's and VASP's mean charges of an element differed by 0.01 e in the median, and by about 0.3 e at most, in perchlorates, where our DFT code's match a calculation with all the electrons."}, "notes": ["Sites are numbered by element in the order of the structure's list, and are given only where an element's atoms differ by 0.05 e or more.", "A Bader charge is not an oxidation state: in a salt it's usually smaller, and in an alloy it also counts how the atoms share the space.", "Our own script averages the atoms' charges, and gives any maximum of the density on a bond between two like atoms of a non-metal or metalloid to those atoms.", "The remaining notes are on the crystal's structure and ground state.", "A measured crystal that otherwise matches it is reported with a distortion to a lower symmetry, which the calculated one lacks.", "The gap in r²SCAN is typically 20 to 30% too narrow, by our tests."], "structure": {"cell": {"a": 3.959, "c": 18.013}, "sites": [["Li", "4d", 0, 0.5, 0.25], ["Sr", "2a", 0, 0, 0], ["Nb", "4e", 0, 0, 0.3837], ["O", "2b", 0, 0, 0.5], ["O", "4e", 0, 0, 0.2801], ["O", "8g", 0, 0.5, 0.1058]], "relaxed_in": "r²SCAN", "starting_structure": "a calculated one from the Materials Project"}, "values": {"mean_charges_e": {"Li": 0.91, "Sr": 1.64, "Nb": 2.88, "O": -1.32}, "charges_of_unlike_sites_e": {"O1": -1.37, "O2": -1.34, "O3": -1.29}, "mean_basin_volumes_Å3": {"Li": 3.2, "Sr": 15.6, "Nb": 8.8, "O": 14.5}}, "ground_state": {"method": "r²SCAN", "program": "our DFT code", "energy_above_hull_meV_per_atom": 11, "magnetic_order": "none"}, "run_times": {"this_property": ["Our DFT code, r²SCAN single point with Bader charges (12 atoms, 256 k-points): 21 s on 4 vCPUs (Intel Xeon)."]}}